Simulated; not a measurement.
{"series": "Knocking Mo, kicked with any ligands of its own, off a monolayer of MoS₂, along the normal, after a modification (added F)", "what_changes": "the coverage, and with it the site", "about": "These values are gathered from the members' own records, and the series may have further members that aren't given here. A pair of members is compared in the methods that have both. The methods disagree on it if two put it in opposite orders, each by more than any stated margin, and it's otherwise too close to tell if one is within that margin. Signs are counted likewise. A percentage is null where the mean size is within the margin. Agreement between methods doesn't show that they're right.", "quantities": [{"quantity": "the least kick that takes it off, in eV", "methods_and_checks": [{"for": ["none: Mo from atom 29, with 6 bonds to S"], "about": "Molecular dynamics in r²SCAN in VASP, on few k-points, with each threshold found to within 3%. Where surfaces are compared, each has one site, chosen for its few bonds to the host, and beside a foreign atom if any is. It needn't be the easiest site. A group's atoms all get the same velocity, and the threshold for a recoil of just one of them could be quite different. A sample was searched again in other functionals. Three thresholds in r²SCAN were checked against electron-beam damage. A threshold's largest part is the energy to free an atom, which was checked by 24 elements' cohesive energies, without zero-point or spin–orbit terms. In r²SCAN those are a mean of 0.36 eV (6%) off, and the differences between elements 0.51 eV (25%), of which 94% have the right sign. Those differences miss the mark of 20% that was set beforehand. The three thresholds meet theirs, which counts as a pass for a compound's bare sheet, though only one of them is such a sheet."}, {"for": ["4 in the cell, or 2.9 per nm²: MoF₃S from atom 27, with 1 bond to S", "8 in the cell, or 5.7 per nm²: MoF₆S₂ from atom 27, with 1 bond to S"], "about": "Molecular dynamics in r²SCAN in VASP, on few k-points, with each threshold found to within 3%. Where surfaces are compared, each has one site, chosen for its few bonds to the host, and beside a foreign atom if any is. It needn't be the easiest site. A group's atoms all get the same velocity, and the threshold for a recoil of just one of them could be quite different. A sample was searched again in other functionals. Three thresholds in r²SCAN were checked against electron-beam damage. A threshold's largest part is the energy to free an atom, which was checked by 24 elements' cohesive energies, without zero-point or spin–orbit terms. In r²SCAN those are a mean of 0.36 eV (6%) off, and the differences between elements 0.51 eV (25%), of which 94% have the right sign. The three thresholds meet the marks that were set beforehand, and those differences miss theirs, of 20%. Neither check has a surface of this sort, so it's unchecked."}], "members": [{"member": "none: Mo from atom 29, with 6 bonds to S", "note": "It probably has to squeeze past another atom.", "r²SCAN": 20.4}, {"member": "4 in the cell, or 2.9 per nm²: MoF₃S from atom 27, with 1 bond to S", "r²SCAN": 2.24}, {"member": "8 in the cell, or 5.7 per nm²: MoF₆S₂ from atom 27, with 1 bond to S", "r²SCAN": 0.548}]}, {"quantity": "the frozen removal energy, in eV", "methods_and_checks": ["In VASP, on few k-points. The energy to take the kicked atoms far away with every atom frozen, theirs and the slab's, as single points on the r²SCAN structure. The slab and the free atoms are each neutral, and each the lowest that a few starting spins led to. The other methods start from r²SCAN's electronic states, and only rVV10 has long-range dispersion. Nothing relaxes, so it's more than a desorption energy. It can't be measured."], "members": [{"member": "none: Mo from atom 29, with 6 bonds to S", "r²SCAN": 13.7, "r²SCAN+rVV10": 14.03, "PBEsol": 15.32, "RPBE": 13.22, "HSE06": 13.87}, {"member": "4 in the cell, or 2.9 per nm²: MoF₃S from atom 27, with 1 bond to S", "r²SCAN": 2.02, "r²SCAN+rVV10": 2.37, "PBEsol": 2.28, "RPBE": 1.44, "HSE06": 1.57}, {"member": "8 in the cell, or 5.7 per nm²: MoF₆S₂ from atom 27, with 1 bond to S", "r²SCAN": 0.8, "r²SCAN+rVV10": 1.23, "PBEsol": 0.72, "RPBE": 0.05, "HSE06": 0.52}], "agreement": {"margin": 0.1, "all methods": {"on_each_member's_sign": {"agree": 2, "disagree": 0, "too_close_to_tell": 1}, "on_each_pair's_order": {"agree": 3, "disagree": 0}}, "r²SCAN+rVV10 against r²SCAN": {"on_each_member's_sign": {"agree": 3, "disagree": 0}, "on_each_pair's_order": {"agree": 3, "disagree": 0}, "mean_difference": 0.37, "mean_absolute_difference_as_percent_of_the_mean_size": 6.7, "mean_absolute_difference_in_changes_between_members_as_percent_of_their_mean_size": 0.8}, "PBEsol against r²SCAN": {"on_each_member's_sign": {"agree": 3, "disagree": 0}, "on_each_pair's_order": {"agree": 3, "disagree": 0}, "mean_difference": 0.6, "mean_absolute_difference_as_percent_of_the_mean_size": 11.9, "mean_absolute_difference_in_changes_between_members_as_percent_of_their_mean_size": 13.2}, "RPBE against r²SCAN": {"on_each_member's_sign": {"agree": 2, "disagree": 0, "too_close_to_tell": 1}, "on_each_pair's_order": {"agree": 3, "disagree": 0}, "mean_difference": -0.603, "mean_absolute_difference_as_percent_of_the_mean_size": 11.0, "mean_absolute_difference_in_changes_between_members_as_percent_of_their_mean_size": 2.1}, "HSE06 against r²SCAN": {"on_each_member's_sign": {"agree": 3, "disagree": 0}, "on_each_pair's_order": {"agree": 3, "disagree": 0}, "mean_difference": -0.187, "mean_absolute_difference_as_percent_of_the_mean_size": 5.4, "mean_absolute_difference_in_changes_between_members_as_percent_of_their_mean_size": 4.8}}}]}